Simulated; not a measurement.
{"formula": "ZrS2", "space_group": "R-3m", "property": "point defect", "of": {"defect": "N on S's site", "site": ["S", "6c", 0, 0, 0.2104]}, "method": {"name": "r²SCAN+rVV10 supercell at one k-point, searched from several starting structures in PBEsol, corrected for its size, and set against HSE06's band edges", "program": "VASP 6.6.1, with our DFT code for the band edges and the permittivity, and pydefect 0.10.1 for the correction", "known_error": "Twenty-four acceptors' levels were 0.26 eV from measured ones on average, and mostly too deep; formation energies were 0.5 eV off for Schottky and Frenkel pairs, nearly all in halides, and a like calculation of neutral oxygen vacancies was 0.8 eV off."}, "notes": ["Charges from +1 to −1 were calculated, in a supercell of 48 atoms whose images lie 9.7 Å apart. There, at one mean-value k-point, away from Γ, VASP relaxed eleven defect structures with PBEsol, and then, with r²SCAN+rVV10, the best at each charge that the defect held. A relaxation stops, often at its first step in the second functional, once it is predicted to gain under 4 meV more in the first or 8 meV in the second, and that gain is counted. One that runs out of steps may have up to 50 meV left. The size correction (after Kumagai and Oba) uses a static permittivity of 6 to 43 by axis. Of two sites it is on the one that is lowest at a charge of −1, by 0.02 eV in PBEsol. Its other charges were started only there, and on another site its levels may differ.", "N₂ is taken as no richer than at 1000 K and 1 bar, and all else is at 0 K.", "Only the nearest neighbours are listed, so longer bonds may be left out.", "The remaining notes are on the crystal's structure and ground state.", "The gap in r²SCAN+rVV10 is typically 20 to 30% too narrow, by our tests."], "structure": {"cell": {"a": 3.676, "c": 35.553}, "sites": [["Zr", "6c", 0, 0, 0.0824], ["S", "6c", 0, 0, 0.2104], ["S", "6c", 0, 0, 0.3752]], "relaxed_in": "r²SCAN+rVV10", "starting_structure": "a calculated one from the Alexandria database"}, "values": {"host_band_gap_eV": 1.63, "stable_charges": [0, -1], "transition_levels": [{"charges": "0/-1", "above_valence_band_eV": 0.02, "below_conduction_band_eV": 1.61, "kind": "shallow acceptor"}], "formation_energy_with_fermi_level_at_valence_band_top_eV": {"+1": 2.11, "0": 2.11, "-1": 2.13}, "formation_energy_with_fermi_level_in_mid_gap_eV": 1.32, "growth_for_these_energies": {"favours_the_defect": "most", "chemical_potentials_from_elements_at_0_K_eV": {"N": -1.03, "S": -0.87}, "in_equilibrium_with": ["N₂ gas at 1000 K and 1 bar", "solid Zr₂N₂S from the Materials Project"]}}, "ground_state": {"method": "r²SCAN+rVV10", "program": "our DFT code", "energy_above_hull_meV_per_atom": 0, "magnetic_order": "none"}, "notes_on_the_results": {"notes": ["Aligned by the mean electrostatic potential, HSE06's valence-band top lies 0.31 eV below r²SCAN+rVV10's, and its conduction-band bottom 0.19 eV above r²SCAN+rVV10's, whose gap is 1.13 eV with the supercell's settings. Unless it is said below, a deep level stays put while those edges move, so its depth changes by that edge's shift.", "The level (0/−1) is shallow: no deeper state of its hole was found by a search that began in PBEsol, and a hydrogen-like model with a calculated band mass of 0.83 free-electron masses binds it by roughly 0.024 eV. No positive state was found to be stable in the gap (though +1 misses by under 0.01 eV).", "At a charge of −1, it has 3 Zr at 2.07 Å, where S had 3 Zr at 2.57 Å, and lies 0.7 Å off the site.", "At a charge of +1 it or the atoms near it can rearrange, but the best such structure that was found misses being stable by 0.00 eV where it comes nearest: it has 1 S at 1.83 Å and 3 Zr at 2.10 to 2.50 Å, where S had 3 Zr at 2.57 Å, and lies 1.5 Å off the site."]}, "run_times": {"this_property": ["Our DFT code, r²SCAN single point, 2 runs (6 atoms): 6 s (100 k-points) and 7 s (338 k-points) on 4 vCPUs (AMD EPYC).", "Our DFT code, r²SCAN single point with band energies, 3 runs (6 atoms, 100 k-points): from 5 s (bands at 8 k-points) to 9 s (bands at 61 k-points) on 4 vCPUs (AMD EPYC), summing to 20 s.", "Our DFT code, HSE06 single point with band energies, 2 runs (6 atoms, 121 k-points): 61 s (bands at 1 k-point) and 64 s (bands at 2 k-points) on 16 vCPUs (Intel Xeon).", "Our DFT code, r²SCAN single point with band energies (6 atoms, 128 k-points, bands at 4 k-points): 9 s on 4 vCPUs (Intel Xeon).", "Our DFT code, r²SCAN DFPT Γ-point phonons, permittivity and Born charges with their ground state (6 atoms, 121 k-points, 392-point k-mesh for the density and further k-points of its own for the field's response): 33 s on 16 vCPUs (Intel Xeon).", "pydefect, finite-size charge corrections, 16 runs: 2 to 4 s each on 4 vCPUs (Intel Xeon), summing to 36 s.", "Its runs, timed or not, include those on the perfect crystal, and any on an element, but not those behind its hull of competing phases."]}}